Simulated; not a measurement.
{"material": "amorphous Si₉₅La₅ oxide", "nominal_atomic_percent": {"La": 1.68, "O": 66.39, "Si": 31.93}, "how_its_cells_were_made": "The learned potential PET-MAD-S 1.6 cooled 6 melts of about 101 atoms (starting temperature 4400 to 4500 K) at 96 to 99 K/ps, with its pressure corrected to DFT's, to 45% of their starting temperature, and then to 300 K in a few ps. VASP, in r²SCAN+rVV10 without spin, then relaxed each glass's atoms and volume at 0 K. Springs kept the hot anions from pairing. So fast a quench leaves more disorder than a real glass has, and the composition may really crystallise or unmix.", "cell": "Number 1 of 6. One cell's values scatter about the glass's.", "atoms_in_the_cell": {"La": 2, "O": 67, "Si": 32}, "structure": {"method": "A learned potential's quench, last relaxed in r²SCAN+rVV10 by our DFT code.", "cubic_cell_side_angstrom": 11.788, "positions_angstrom": {"La": [[10.26, 2.0, 10.44], [4.8, 2.2, 1.6]], "O": [[3.37, 11.67, 1.53], [4.64, 7.54, 3.83], [3.93, 2.1, 6.42], [1.38, 5.82, 0.66], [11.29, 0.29, 6.43], [0.27, 3.55, 0.04], [5.19, 6.69, 8.9], [5.86, 4.99, 10.85], [1.75, 9.89, 9.27], [2.84, 4.23, 5.33], [5.6, 7.72, 11.22], [2.29, 5.2, 7.78], [9.15, 1.68, 5.65], [3.16, 0.09, 8.05], [7.06, 3.51, 1.37], [1.31, 10.44, 0.56], [0.7, 0.46, 8.82], [3.82, 11.48, 4.28], [9.28, 4.2, 7.2], [10.77, 10.27, 8.33], [0.46, 1.14, 0.2], [0.89, 5.38, 9.95], [11.37, 2.95, 6.38], [8.21, 3.32, 3.77], [1.89, 1.88, 4.84], [1.42, 11.69, 3.21], [9.16, 1.81, 1.77], [6.22, 10.5, 4.3], [11.07, 3.4, 9.02], [1.83, 8.0, 11.08], [10.63, 5.73, 11.55], [5.27, 1.53, 8.64], [5.35, 8.95, 1.74], [9.56, 4.36, 1.74], [3.58, 6.1, 10.96], [7.29, 0.39, 9.86], [5.79, 7.17, 6.33], [8.39, 11.31, 2.96], [11.22, 1.46, 4.13], [5.23, 11.62, 6.54], [6.89, 1.18, 4.45], [1.03, 2.43, 2.38], [9.89, 0.88, 8.61], [4.71, 4.91, 7.0], [7.61, 2.77, 8.68], [3.24, 6.82, 5.92], [2.98, 9.45, 2.9], [2.81, 2.61, 0.45], [7.11, 5.29, 7.83], [6.4, 2.63, 10.94], [6.06, 0.39, 2.1], [8.72, 3.79, 11.1], [10.96, 11.1, 10.87], [11.28, 8.63, 10.21], [7.83, 5.72, 0.27], [7.08, 3.21, 6.14], [6.48, 10.17, 11.4], [10.7, 11.38, 1.67], [2.7, 0.09, 10.64], [3.89, 9.76, 11.56], [4.33, 9.29, 5.74], [1.15, 7.49, 8.5], [8.54, 11.68, 0.26], [8.79, 9.92, 10.13], [11.54, 5.44, 7.49], [3.31, 7.31, 1.5], [4.17, 2.61, 3.7]], "Si": [[0.35, 5.13, 11.42], [8.48, 3.24, 2.2], [4.91, 10.72, 5.24], [10.76, 1.63, 5.67], [4.4, 0.93, 7.41], [9.28, 5.06, 0.3], [3.22, 5.28, 6.47], [0.96, 1.42, 3.63], [3.29, 2.69, 5.03], [7.83, 2.34, 5.01], [4.51, 7.71, 5.45], [0.99, 5.88, 8.42], [1.07, 8.5, 9.75], [2.9, 11.06, 3.02], [2.09, 11.48, 9.17], [10.83, 3.96, 7.54], [10.38, 9.93, 9.87], [2.54, 6.83, 0.16], [9.17, 0.18, 1.73], [11.1, 0.05, 8.0], [1.28, 2.47, 0.78], [5.73, 6.04, 7.51], [7.76, 3.85, 7.47], [6.85, 11.72, 3.4], [7.08, 4.15, 11.54], [5.36, 9.15, 0.13], [7.75, 10.97, 10.84], [11.79, 11.39, 0.46], [2.84, 10.92, 0.15], [4.08, 8.29, 2.52], [5.1, 6.37, 10.48], [6.59, 1.83, 9.53]]}}, "density": {"method": "The volume that VASP's r²SCAN+rVV10 gave after the learned potential's quench.", "known_error": "It was 4% from the measured density (root mean square) in 45 oxide glasses and dense films.", "caution": "Some of these results are doubtful; see the notes after them.", "g_per_cm3": 2.28, "notes_on_the_results": {"caution": ["In this cell, 14% of the volume lies over 2.2 Å from any atom, where silica's cells have under 10%. Such holes can put the density, the conductivity and the dielectric constants far under a dense film's."]}}, "thermal_conductivity": {"method": "Calculated by the harmonic theory of Allen and Feldman, in r²SCAN+rVV10 without spin, by our plane-wave PAW DFT code. That relaxed the cell's atoms again at its volume, to 0.003 eV/Å, and found its force constants by perturbation theory, at 500 eV and Γ. They were interpolated to 4×4×4 wavevectors, with the long-ranged forces of the Born charges. A mode's diffusivity sums its couplings to the others by the heat flux, and we gave that sum's delta function a Gaussian's standard deviation of 1.5 meV, which is four spacings of the lower half of the modes. The modes have Bose–Einstein statistics, and the structure is frozen at every temperature. Anharmonicity, the long free paths of sound waves, any electrons' heat and a film's interfaces are left out.", "known_error": "It usually reads low, and it failed its check on films. For about 55 bulk oxide glasses at room temperature, it gave a median 0.8 of the measured value, and 0.65 to 1.1 for eight in ten. About a quarter of those were measured as diffusivities, which we multiplied by our own heat capacities. For 19 oxide and nitride films the median was 0.8 too, but that range was 0.5 to 1.6, and it predicted the changes between one laboratory's films no better than assuming none. In–Zn and In–Ga–Zn oxides read 0.45 to 0.75, and no oxide of Hf or Zr could be checked. Other temperatures are nearly unchecked, and the cold values can be much lower still, as Si₃N₄'s was at 100 K.", "at_300_k_w_per_m_k": 0.798, "along_x_y_and_z_at_300_k_w_per_m_k": [0.766, 0.765, 0.863], "by_temperature_w_per_m_k": {"100 K": 0.39, "150 K": 0.547, "200 K": 0.657, "250 K": 0.738, "300 K": 0.798, "400 K": 0.881, "500 K": 0.933, "600 K": 0.967}}, "dielectric_response": {"method": "Perturbation theory in r²SCAN+rVV10 by our DFT code, on a shifted 2×2×2 mesh, with the ions' part from the harmonic modes at Γ. One soft mode can dominate that part in a cell.", "known_error": "These weren't themselves checked against measurements. In 356 oxide cells both constants were a median 2% above those of a method in VASP, whose static constant erred by about 25% against measured oxides. That one was 1.6 to 1.8 times too high for five of nine films with much La or Zr, and only 0.4 to 0.6 of the four highest measured constants, those of Nb₂O₅, SrTa₂O₆, LaLuO₃ and a bismuth borate.", "electronic_dielectric_constant": 2.12, "static_dielectric_constant": 4.07, "mean_born_charges_e": {"La": 3.54, "O": -1.62, "Si": 3.18}}, "run_times": ["r²SCAN+rVV10 relaxation, perturbation theory with a field and Allen–Feldman sums in our DFT code (101 atoms): 970 s on 16 vCPUs (AMD EPYC)."]}